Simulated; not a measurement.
{"formula": "MgCr2O7", "space_group": "P2_1", "property": "band gap", "method": {"name": "HSE06, without phonons or spin–orbit coupling, but for the values that name the coupling", "program": "dft", "known_error": "We have no test on chromates, and in our tests on 35 oxides of other early transition metals with wide gaps, HSE06 lay 1.0 eV above the measured edge of absorption on average."}, "notes": ["The chromate ion also absorbs light below this gap, by an excitation within the ion, so the gap is no edge of absorption.", "Coordinates of k are in the reciprocal axes of the conventional cell."], "caution": "The crystal's structure or ground state is in some doubt; see the notes after the results.", "structure": {"cell": {"a": 6.669, "b": 6.744, "c": 6.56, "beta": 103.74}, "sites": [["Mg", "2a", 0.0299, 0, 0.1471], ["Cr", "2a", 0.0828, 0.5017, 0.348], ["Cr", "2a", 0.4384, 0.5818, 0.7591], ["O", "2a", 0.0316, 0.6904, 0.1894], ["O", "2a", 0.0592, -0.0009, 0.4865], ["O", "2a", 0.2784, 0.498, 0.8899], ["O", "2a", 0.0477, 0.3064, 0.1996], ["O", "2a", 0.3334, 0.5097, 0.4933], ["O", "2a", 0.4433, 0.8136, 0.7669], ["O", "2a", 0.3317, 0.9881, 0.1595]], "relaxed_in": "r²SCAN", "starting_structure": "a calculated one from the Materials Project"}, "values": {"band_gap_eV": 3.67, "gap_type": "indirect, but nearly direct", "valence_top_at": "Γ", "conduction_bottom_at": "zone-boundary point k = (0, 0, 0.5)", "least_direct_gap_eV": 3.69, "least_direct_gap_at": "zone-boundary point k = (0, 0, 0.5)", "band_gap_with_spin_orbit_eV": 3.67}, "ground_state": {"method": "r²SCAN", "program": "dft", "energy_above_hull_meV_per_atom": 54, "band_gap_eV": 2.51, "magnetic_order": "none"}, "notes_on_the_results": {"notes": ["Spin–orbit coupling doesn't change the gap in r²SCAN on this structure, and so is taken not to change HSE06's.", "The remaining notes are on the crystal's structure and ground state.", "The crystal's relaxation moved far from the starting structure.", "The crystal lies 54 meV per atom above another structure of this formula, one from our own calculations in space group R-3."]}, "run_times": {"this_property": ["HSE06 single point with band energies (20 atoms, 36 k-points, bands at 6 k-points): 25 s on 16 vCPUs (AMD EPYC).", "r²SCAN+SOC single point with band energies (20 atoms, 36 k-points, with a search for the band edges over many further k-points): 79 s on 16 vCPUs (AMD EPYC).", "Together these used 28 vCPU-minutes.", "Of these, the runs added for a study of the band edges with spin–orbit coupling (methods run: r²SCAN+SOC) used 21 vCPU-minutes.", "A calculation may also rest on runs that weren't added for it."]}}